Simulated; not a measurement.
{"formula": "Ag6AuBi", "space_group": "P4/mmm", "property": "plasma frequency and Fermi velocity", "method": {"name": "r²SCAN", "program": "The DFT code and BoltzTraP2 26.3.1", "known_error": "In our tests on 28 metals, its plasma frequencies missed the measured ones by 13% in the median and were mostly too high, most of all in the magnets Fe and FeSn, at 1.7 and 2.6 times the measured."}, "notes": ["BoltzTraP2 interpolated the bands from 324 irreducible k-points. The sums over the Fermi surface are at 300 K, without spin–orbit coupling. The plasma frequency is Drude's, unscreened. All electrons are taken to have one mean free path λ, which isn't calculated. Correlations that make electrons heavier are left out."], "values": {"plasma_frequency_eV": 6.31, "rms_fermi_velocity_1e5_m_per_s": 9.98, "resistivity_times_mean_free_path_1e-16_ohm_m2": 13.0, "lowest_plasma_frequency_eV": 6.23, "highest_plasma_frequency_eV": 6.34, "resistivity_times_mean_free_path_along_best_axis_1e-16_ohm_m2": 12.8, "resistivity_times_mean_free_path_along_worst_axis_1e-16_ohm_m2": 13.4}, "structure": {"cell": {"a": 4.257, "c": 8.336}, "sites": [["Ag", "1a", 0, 0, 0], ["Ag", "1b", 0, 0, 0.5], ["Ag", "4i", 0, 0.5, 0.2331], ["Au", "1c", 0.5, 0.5, 0], ["Bi", "1d", 0.5, 0.5, 0.5]], "relaxed_in": "r²SCAN", "starting_structure": "a calculated one from the Alexandria database"}, "ground_state": {"method": "r²SCAN", "program": "dft", "energy_above_hull_meV_per_atom": 62, "magnetic_order": "none"}, "notes_on_the_results": {"notes": ["The plasma frequency is 6.34 eV in the ab plane and 6.23 along c, with a root mean square of 6.31. On their own k-mesh, these sums have 0.29 states per eV and atom at the Fermi level.", "The resistivity times λ is 12.8 × 10⁻¹⁶ Ω m² in the ab plane and 13.4 along c, with a harmonic mean of 13.0."]}, "run_times": {"this_property": ["r²SCAN single point with band energies, 2 runs (8 atoms, 294 k-points): 15 s (bands at 60 k-points) and 28 s (bands at 140 k-points) on 4 vCPUs (AMD EPYC).", "r²SCAN single point with band energies, 3 runs (8 atoms, 294 k-points): from 7 s (bands at 324 k-points) to 17 s (bands at 320 k-points) on 16 vCPUs (AMD EPYC), summing to 40 s.", "BoltzTraP2, band interpolation and Boltzmann transport, 3 runs (8 atoms, 5 bands): from 11 s (324 irreducible k-points) to 13 s (140 irreducible k-points) on 4 vCPUs (AMD EPYC), summing to 36 s.", "Together these used 16 vCPU-minutes."]}}